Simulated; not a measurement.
{"material": "amorphous SiO₂/largely crystalline HfO₂ with an oxide layer of 50% C and 50% Ta", "family": "dipole layers between amorphous silica and largely crystalline hafnia", "design": {"dopant": "Ta", "codopant": "C", "share": 50}, "added_cations_1e14_per_cm2": {"C": 3.63, "Ta": 3.63}, "method": "Learned potentials made this structure. NEP89 quenched the two films, and PET-MAD relaxed them, and then, with every mass set to 25 u, melted the middle of the stack at 5000 K, held it at 3200 K for 4.5 ps, cooled it to 1400 K in 9 ps and then to 100 K, and relaxed it. r²SCAN at 500 eV (PAW, Γ point, dipole correction) then relaxed it for up to 12 steps, towards 0.12 eV/Å. Atoms tagged 0 stayed where the potentials put them, and those tagged 2 moved as one body. The undoped stacks' and crystalline oxides' values were calculated beforehand in the DFT code, with the same PAW files. A threshold shift is the vacuum step of a blank, which is the same stack with a layer of HfO₂, less this stack's. In trials with C alone, no chain of bonds joined the silica to the hafnia in 12 of 16 cells. The shift of such a cell is that of two separate faces with the oxide between them, and not of a bonded gate stack. About half of the carbon was free CO₂.", "check_against_measurements": "This method missed its check: for six elements, differences between mean shifts were 0.32 V off, where 0.25 was allowed and predicting no change gives 0.44. That supports a large change's direction, and not its size. The other quantities are unchecked.", "limits": "There is no silicon channel, gate metal or fixed charge, and the layer was put at the interface by hand. The potentials have no explicit long-range electrostatics. PET-MAD's energies favour large dipoles more than r²SCAN's do, so it probably exaggerates differences between layers. The slab's free faces can set its gap. The melt's height is fixed by an assumed volume for each oxide, which the added thickness mostly repeats.", "note": "This is one small glass. Its step scatters from glass to glass by 0.6 to 1.2 V, depending on the layer, so only the mean of many is a prediction. A state's shares are as the DFT code divides it among the atoms, and another division would give other shares.", "zero_of_the_shifts": "The blank only adds HfO₂ to HfO₂, which should shift nothing, yet its vacuum step lies 0.26 ± 0.05 V from that of the stack with no layer, for an unknown cause. So the zero of these shifts is unsure by about that much, and those from the blank were mostly more negative than the measured ones.", "threshold_shift_of_all_cells_V": {"mean": -0.28, "standard_error": 0.088, "cells": 122, "mean_from_the_stack_with_no_layer": -0.017}, "r2SCAN": {"vacuum_step_hafnia_less_silica_eV": 1.512, "slab_gap_eV": 2.119, "highest_filled_state_shares": {"O": 0.94, "Si": 0.0, "Hf": 0.06, "C": 0.0, "Ta": 0.0}, "lowest_empty_state_shares": {"O": 0.47, "Si": 0.1, "Hf": 0.0, "C": 0.43, "Ta": 0.0}, "threshold_shift_V": -2.308, "largest_force_left_eV_per_angstrom": 0.376, "dopants": {"C": {"effective_coordination_number": 1.99, "oxygen_bond_angstrom": 1.162, "share_of_its_oxygens_on_Si": 0.12, "share_of_its_oxygens_on_Hf": 0.12}, "Ta": {"effective_coordination_number": 4.83, "oxygen_bond_angstrom": 1.917, "share_of_its_oxygens_on_Si": 0.1, "share_of_its_oxygens_on_Hf": 0.9}}, "Si_O_Si_bridges": 46, "oxygens_on_one_Si": 4, "O_O_bonds": 0}, "structure_from_the_learned_potentials": {"cell_angstrom": [10.5, 10.5, 30.0], "elements": "O Si O O Si O O O Si O O O Si Si O O Si O O Si Si Si O O O O O O O Si Si O O Si O Si Si O Si O O O O O O O Si O O Si O Si O Si O Si O O O Si O O O Si O O Si Si O O O O O O Hf O O Hf O Hf O Hf O O Hf O O O O O O Hf O O Hf Hf O O Hf O Hf O O O O O O Hf Hf Hf O Hf O Hf Hf O Hf O O O O Hf O O O Hf Hf O O Hf O O O Hf O O Hf O O O Hf O O O C Ta O O O C O O Ta C O O O O O O O O Ta C O O Ta O O O", "tags": "11101001111001111000000001101101110011010000100011111010011010010000101122212222121121212211212111112211211111222112112211221221122212111222122111111111111111111111111111", "positions_angstrom": [[0.669, 8.864, 12.565], [0.499, 10.237, 13.494], [5.898, 6.081, 9.172], [5.727, 4.44, 7.324], [6.02, 8.511, 10.687], [9.86, 3.636, 5.924], [4.069, 10.345, 7.663], [7.348, 7.775, 10.249], [1.281, 2.258, 11.672], [6.877, 3.837, 9.679], [8.104, 8.628, 15.199], [3.89, 1.062, 5.32], [5.192, 7.603, 6.108], [6.503, 0.719, 12.058], [0.748, 4.991, 9.958], [3.156, 5.956, 9.324], [1.546, 6.236, 9.318], [2.062, 2.992, 5.673], [9.553, 6.292, 6.082], [6.739, 4.906, 8.482], [4.602, 10.347, 6.118], [10.162, 10.208, 6.55], [0.714, 2.523, 7.861], [4.682, 3.587, 5.236], [3.867, 2.398, 7.579], [9.437, 10.493, 13.82], [2.884, 2.588, 11.51], [0.279, 1.008, 5.753], [8.851, 2.164, 9.222], [8.491, 8.585, 9.388], [3.622, 2.554, 5.959], [1.287, 7.57, 10.23], [4.935, 1.155, 12.197], [8.058, 10.134, 14.608], [6.201, 0.14, 6.285], [4.479, 6.776, 8.952], [0.147, 7.936, 11.354], [0.61, 1.709, 10.294], [4.22, 1.172, 8.605], [5.175, 1.909, 9.725], [7.399, 4.626, 5.348], [4.439, 8.884, 5.41], [8.222, 4.952, 7.795], [5.248, 6.187, 5.314], [3.231, 0.648, 9.858], [1.017, 6.368, 7.79], [5.783, 4.693, 5.732], [9.318, 7.638, 8.418], [10.168, 6.402, 11.86], [10.373, 4.835, 11.323], [6.341, 10.026, 10.923], [4.031, 1.607, 10.931], [1.071, 1.057, 12.718], [8.778, 4.847, 6.249], [6.957, 10.469, 13.398], [7.301, 9.563, 6.788], [8.658, 9.953, 6.009], [0.674, 3.7, 12.19], [8.794, 4.804, 14.951], [10.303, 7.266, 7.174], [7.46, 1.901, 11.492], [10.142, 0.188, 8.104], [4.367, 7.405, 7.479], [8.035, 2.97, 10.378], [7.586, 9.566, 8.391], [0.325, 8.695, 6.52], [10.347, 1.604, 8.872], [0.586, 2.57, 6.245], [8.94, 4.123, 11.097], [6.732, 8.081, 6.386], [9.53, 8.907, 10.602], [4.646, 8.036, 10.043], [8.752, 9.474, 22.749], [5.253, 6.751, 22.948], [1.754, 8.225, 24.334], [9.784, 3.381, 18.873], [3.495, 1.829, 24.758], [10.5, 0.389, 23.228], [5.246, 4.222, 22.752], [10.5, 5.638, 23.235], [1.965, 2.209, 19.233], [5.255, 8.224, 24.339], [4.039, 2.766, 20.322], [4.138, 2.953, 17.476], [7.001, 0.387, 23.235], [7.016, 8.273, 20.87], [6.999, 1.827, 24.763], [5.847, 4.75, 18.929], [0.003, 9.52, 24.701], [1.751, 6.75, 22.946], [7.351, 5.732, 13.394], [8.719, 8.075, 17.076], [1.75, 1.501, 22.942], [7.42, 2.955, 20.719], [8.747, 2.974, 24.339], [2.025, 9.461, 20.532], [5.175, 7.461, 19.39], [7.331, 6.632, 17.533], [5.645, 3.831, 20.764], [3.459, 8.071, 21.118], [1.747, 2.973, 24.336], [7.006, 9.52, 24.712], [3.776, 9.722, 19.111], [1.182, 10.245, 18.816], [3.502, 7.081, 24.758], [9.121, 7.8, 19.45], [7.719, 9.458, 18.089], [7.04, 6.761, 19.609], [8.204, 4.739, 17.349], [3.302, 6.631, 19.579], [10.499, 1.826, 24.759], [3.501, 5.638, 23.233], [8.752, 6.751, 22.947], [3.709, 1.231, 18.617], [2.166, 3.663, 20.629], [8.75, 1.504, 22.946], [0.032, 6.285, 19.184], [7.656, 0.599, 15.834], [3.505, 9.523, 24.71], [0.004, 7.078, 24.762], [0.142, 2.736, 21.063], [8.488, 9.654, 20.52], [5.258, 9.471, 22.753], [5.251, 1.5, 22.949], [6.804, 5.524, 21.198], [8.754, 8.224, 24.336], [7.0, 5.636, 23.236], [7.708, 2.794, 17.464], [1.764, 5.081, 19.314], [3.5, 0.387, 23.232], [6.99, 4.269, 24.713], [1.757, 9.472, 22.749], [0.083, 8.744, 16.913], [5.247, 2.975, 24.338], [1.504, 7.644, 19.54], [10.492, 10.453, 21.008], [5.115, 9.231, 20.631], [8.741, 4.223, 22.755], [7.005, 7.077, 24.764], [1.747, 4.222, 22.752], [0.095, 1.459, 19.294], [10.493, 4.269, 24.709], [3.496, 4.272, 24.71], [3.49, 0.25, 21.196], [8.046, 5.26, 14.178], [1.084, 10.361, 16.795], [5.755, 0.973, 18.394], [4.29, 9.362, 14.596], [9.834, 6.058, 17.282], [4.483, 3.963, 14.114], [8.64, 0.866, 19.311], [6.377, 4.692, 16.157], [9.097, 3.843, 20.637], [4.467, 10.491, 14.817], [3.644, 5.243, 21.052], [10.273, 5.432, 21.078], [5.708, 7.879, 12.416], [3.742, 4.226, 14.972], [3.716, 5.995, 17.626], [10.407, 1.225, 17.156], [2.841, 0.531, 16.959], [4.682, 1.108, 15.0], [4.894, 4.593, 17.299], [4.753, 7.349, 12.873], [6.835, 0.149, 21.124], [3.854, 6.794, 13.292], [7.457, 0.962, 17.736], [8.475, 5.244, 19.328], [5.205, 3.752, 13.24], [1.313, 10.117, 14.854]]}, "structure_after_r2SCAN": {"cell_angstrom": [10.5, 10.5, 30.0], "elements": "O Si O O Si O O O Si O O O Si Si O O Si O O Si Si Si O O O O O O O Si Si O O Si O Si Si O Si O O O O O O O Si O O Si O Si O Si O Si O O O Si O O O Si O O Si Si O O O O O O Hf O O Hf O Hf O Hf O O Hf O O O O O O Hf O O Hf Hf O O Hf O Hf O O O O O O Hf Hf Hf O Hf O Hf Hf O Hf O O O O Hf O O O Hf Hf O O Hf O O O Hf O O Hf O O O Hf O O O C Ta O O O C O O Ta C O O O O O O O O Ta C O O Ta O O O", "tags": "11101001111001111000000001101101110011010000100011111010011010010000101122212222121121212211212111112211211111222112112211221221122212111222122111111111111111111111111111", "positions_angstrom": [[0.771, 8.906, 12.481], [0.639, 10.301, 13.397], [5.926, 6.119, 9.118], [5.727, 4.44, 7.324], [5.989, 8.533, 10.732], [9.86, 3.636, 5.924], [4.069, 10.345, 7.663], [7.329, 7.81, 10.279], [1.356, 2.31, 11.616], [6.883, 3.86, 9.681], [8.397, 8.722, 14.928], [3.89, 1.062, 5.32], [5.192, 7.603, 6.108], [6.531, 0.746, 11.971], [0.774, 4.99, 9.95], [3.165, 5.931, 9.286], [1.564, 6.234, 9.313], [2.062, 2.992, 5.673], [9.553, 6.292, 6.082], [6.739, 4.906, 8.482], [4.602, 10.347, 6.118], [10.162, 10.208, 6.55], [0.714, 2.523, 7.861], [4.682, 3.587, 5.236], [3.867, 2.398, 7.579], [9.58, 10.672, 13.583], [2.93, 2.724, 11.353], [0.279, 1.008, 5.753], [8.858, 2.199, 9.165], [8.479, 8.577, 9.402], [3.622, 2.554, 5.959], [1.306, 7.582, 10.182], [4.988, 1.267, 12.164], [8.234, 10.24, 14.414], [6.201, 0.14, 6.285], [4.479, 6.776, 8.952], [0.189, 7.961, 11.331], [0.611, 1.734, 10.277], [4.22, 1.172, 8.605], [5.197, 1.949, 9.665], [7.399, 4.626, 5.348], [4.439, 8.884, 5.41], [8.222, 4.952, 7.795], [5.248, 6.187, 5.314], [3.271, 0.663, 9.876], [1.017, 6.368, 7.79], [5.783, 4.693, 5.732], [9.318, 7.638, 8.418], [10.211, 6.426, 11.828], [10.401, 4.857, 11.322], [6.248, 10.084, 10.813], [4.078, 1.685, 10.903], [1.325, 1.067, 12.61], [8.778, 4.847, 6.249], [7.077, 10.446, 13.22], [7.301, 9.563, 6.788], [8.658, 9.953, 6.009], [0.705, 3.715, 12.168], [8.938, 5.017, 14.799], [10.303, 7.266, 7.174], [7.501, 1.914, 11.412], [10.142, 0.188, 8.104], [4.367, 7.405, 7.479], [8.067, 3.001, 10.349], [7.586, 9.566, 8.391], [0.325, 8.695, 6.52], [10.347, 1.604, 8.872], [0.586, 2.57, 6.245], [8.973, 4.152, 11.053], [6.732, 8.081, 6.386], [9.544, 8.909, 10.581], [4.638, 8.002, 10.071], [8.97, 9.724, 22.573], [5.47, 7.001, 22.772], [1.971, 8.476, 24.158], [9.845, 3.557, 18.676], [3.712, 2.08, 24.582], [10.717, 0.639, 23.052], [5.464, 4.472, 22.576], [10.717, 5.888, 23.059], [2.111, 2.478, 19.033], [5.472, 8.475, 24.163], [4.216, 3.005, 20.15], [4.358, 3.103, 17.344], [7.218, 0.637, 23.059], [7.224, 8.492, 20.697], [7.216, 2.077, 24.587], [6.183, 4.863, 18.717], [0.22, 9.771, 24.525], [1.968, 7.001, 22.77], [7.247, 5.902, 13.474], [8.927, 8.179, 16.845], [1.967, 1.752, 22.766], [7.621, 3.167, 20.572], [8.964, 3.224, 24.163], [2.239, 9.664, 20.394], [5.392, 7.663, 19.226], [7.564, 6.745, 17.347], [5.84, 4.047, 20.599], [3.684, 8.285, 20.966], [1.965, 3.223, 24.16], [7.224, 9.771, 24.536], [3.936, 9.869, 18.946], [1.426, 10.509, 18.682], [3.72, 7.331, 24.582], [9.296, 8.063, 19.237], [7.796, 9.558, 17.639], [7.258, 6.992, 19.416], [8.439, 4.813, 17.294], [3.514, 6.873, 19.391], [10.717, 2.076, 24.583], [3.718, 5.888, 23.057], [8.969, 7.002, 22.771], [3.848, 1.408, 18.5], [2.36, 3.917, 20.443], [8.967, 1.754, 22.77], [0.237, 6.531, 19.021], [7.784, 0.742, 15.57], [3.722, 9.774, 24.534], [0.222, 7.329, 24.586], [0.312, 2.99, 20.858], [8.716, 9.85, 20.439], [5.476, 9.722, 22.577], [5.468, 1.75, 22.773], [7.02, 5.742, 21.006], [8.971, 8.475, 24.16], [7.217, 5.887, 23.06], [7.89, 2.861, 17.209], [1.952, 5.329, 19.128], [3.717, 0.638, 23.056], [7.208, 4.52, 24.537], [1.974, 9.722, 22.573], [0.293, 8.884, 16.848], [5.464, 3.225, 24.162], [1.709, 7.889, 19.382], [10.703, 10.705, 20.842], [5.327, 9.449, 20.462], [8.959, 4.474, 22.579], [7.222, 7.327, 24.588], [1.965, 4.472, 22.576], [0.251, 1.695, 19.119], [10.71, 4.519, 24.533], [3.713, 4.522, 24.534], [3.713, 0.493, 20.983], [8.016, 5.44, 14.207], [1.297, 10.51, 16.697], [5.91, 1.09, 18.257], [4.551, 9.848, 14.675], [10.054, 6.165, 17.137], [4.534, 4.236, 13.927], [8.852, 0.887, 19.022], [6.583, 4.804, 15.957], [9.268, 4.104, 20.516], [4.711, 10.99, 14.846], [3.866, 5.471, 20.84], [10.51, 5.683, 20.918], [5.791, 8.053, 12.456], [3.896, 4.456, 14.875], [3.988, 6.149, 17.48], [10.634, 1.392, 16.95], [3.05, 0.728, 16.767], [4.94, 1.621, 14.933], [5.139, 4.729, 17.137], [4.968, 7.616, 13.202], [7.074, 0.379, 20.948], [4.194, 7.167, 13.902], [7.587, 1.04, 17.522], [8.732, 5.502, 19.213], [5.131, 4.068, 12.948], [1.443, 10.145, 14.74]]}, "run_times": ["melt and quench of 2 cells with the learned potential PET-MAD, 64 runs (170 atoms): 2,721 to 7,234 s each on 4 vCPUs (AMD EPYC, Intel Xeon).", "r²SCAN relaxation, 125 runs (170 atoms): 143 to 1,451 s each on 16 vCPUs (AMD EPYC, Intel Xeon).", "HSE06 single point, 4 runs (170 atoms): 526 to 774 s each on 16 vCPUs (AMD EPYC, Intel Xeon)."]}